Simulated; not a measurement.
{"formula": "Li5SbS", "space_group": "P4/mmm", "property": "band gap", "method": {"name": "HSE06, without phonons or spin–orbit coupling, but for the values that name the coupling", "program": "dft", "known_error": "In our tests on 150 semiconductors to which it gave 1 to 4 eV, HSE06 missed the measured gap by 0.3 eV on average, and was up to about 1 eV too narrow in ionic ones."}, "notes": ["The change that spin–orbit coupling makes to the gap is from HSE06 made self-consistent with it."], "structure": {"cell": {"a": 4.297, "c": 6.372}, "sites": [["Li", "1a", 0, 0, 0], ["Li", "4i", 0, 0.5, 0.2861], ["Sb", "1c", 0.5, 0.5, 0], ["S", "1b", 0, 0, 0.5]], "relaxed_in": "r²SCAN", "starting_structure": "a calculated one from the Materials Project"}, "values": {"band_gap_eV": 1.15, "gap_type": "indirect", "valence_top_at": "R", "conduction_bottom_at": "M", "least_direct_gap_eV": 1.99, "least_direct_gap_at": "Γ", "band_gap_with_spin_orbit_eV": 1.13, "least_direct_gap_with_spin_orbit_eV": 1.82}, "ground_state": {"method": "r²SCAN", "program": "dft", "energy_above_hull_meV_per_atom": 56, "band_gap_eV": 1.03, "band_gap_with_spin_orbit_eV": 1.02, "magnetic_order": "none"}, "run_times": {"this_property": ["HSE06 single point with band energies (7 atoms, 245 k-points, bands at 3 k-points): 6 s on 16 vCPUs (AMD EPYC).", "HSE06 single point (7 atoms, 32 k-points): 5 s on 16 vCPUs (Intel Xeon).", "HSE06+SOC single point (7 atoms, 32 k-points): 21 s on 16 vCPUs (Intel Xeon).", "Together these used 8.5 vCPU-minutes."]}}